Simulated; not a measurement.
{"formula": "Sr2DyRuO6", "space_group": "P2_1/c", "property": "band gap and magnetic moments under pressure", "method": {"name": "r²SCAN, from cells of slightly less and more volume with the shape and atoms relaxed, at 0 K", "program": "our DFT code", "known_error": "In our tests of r²SCAN on nine mostly stiff crystals without moments, the gap's dE/d ln V was on average 1.0 eV from the measured one and its dE/dP 7 meV per GPa, though a soft crystal's error per GPa can be many times that, and those tests say nothing of a magnet's slopes; none of those tests used our PAW files with 4f in the core."}, "notes": ["With 4f held in the core, the band edges are those of the other electrons, and the real crystal may have a 4f level between them.", "The remaining notes are on the crystal's structure and ground state.", "Dy is calculated as trivalent, with its 4f electrons held in the core, so their moment and levels are left out. Its PAW file is pslibrary's, regenerated with an added f projector that was set by agreement with VASP.", "r²SCAN can choose the wrong magnetic order, or give one to a crystal that really has none."], "caution": "Some of these results are doubtful; see the notes after them.", "values": {"gap_slope_with_pressure_meV_per_GPa": -4.7, "gap_slope_with_log_volume_eV": 0.72, "least_direct_gap_slope_with_log_volume_eV": 0.62, "log_moment_slope_with_log_volume": 0.11, "hydrostatic_bulk_modulus_GPa": 152}, "structure": {"cell": {"a": 5.767, "b": 5.808, "c": 9.972, "beta": 124.99}, "sites": [["Sr", "4e", 0.2583, 0.0336, 0.7508], ["Dy", "2a", 0, 0, 0], ["Ru", "2d", 0.5, 0, 0.5], ["O", "4e", 0.1945, 0.0174, 0.2667], ["O", "4e", 0.2693, 0.6998, 0.0375], ["O", "4e", 0.3423, 0.2301, 0.0392]], "relaxed_in": "r²SCAN", "starting_structure": "a calculated one from the Materials Project"}, "ground_state": {"method": "r²SCAN", "program": "our DFT code", "energy_above_hull_meV_per_atom": 0, "band_gap_eV": 1.1, "magnetic_order_without_4f_moments": "antiferromagnetic"}, "notes_on_the_results": {"notes": ["With 2% less and more volume (steps of 0.02 in ln V), and the shape and atoms relaxed, in the same magnetic order, the pressure changes by +3.18 and −2.91 GPa, which is a bulk modulus of 152 GPa. Each 1% of volume changes a by 0.31%, b by 0.35% and c by 0.32%, and the angles too.", "The r²SCAN gap changes by −15 meV when squeezed and by +14 meV when stretched, so dE/d ln V is 0.72 eV and dE/dP is −4.7 meV per GPa.", "The least direct gap changes by −13 meV when squeezed and by +12 meV when stretched, so its dE/d ln V is 0.62 eV and its dE/dP is −4.1 meV per GPa.", "The integral of the spin density's size, which is 0.30 μB per atom, changes by −0.22% when squeezed and by +0.21% when stretched, so d ln m/d ln V is 0.11.", "A slope of under 1 eV in the volume is within the method's error, so even its sign is unsure.", "The remaining notes are on the crystal's structure and ground state.", "Without a U, the gap in r²SCAN of a compound with moments on an open d shell can be several times too narrow.", "The ground state leaves out spin–orbit coupling, which is strong on Ru, and can change or remove the moments, and with them the order and any gap."]}, "run_times": {"this_property": ["Our DFT code, r²SCAN relaxation in a fixed cell, 7 runs (20 atoms, 150 k-points, spin-polarised): from 38 s (2 steps) to 70 s (4 steps) on 16 vCPUs (AMD EPYC), summing to 6.6 min.", "Our DFT code, r²SCAN single point with band energies, 3 runs (20 atoms, 150 k-points, bands at 83 k-points, spin-polarised): 34 to 39 s each on 16 vCPUs (AMD EPYC), summing to 1.9 min.", "Together these used 2.3 vCPU-hours."]}}